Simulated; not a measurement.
{"formula": "Co2N", "space_group": "P-31m", "property": "relaxed structure and formation energy", "method": {"name": "r²SCAN", "program": "dft", "known_error": "On magnetic metals in our tests, it missed measured formation enthalpies by 0.08 eV per atom and volumes by 2% on average. Its competing phases and elements may have used any of our builds. Put on one zero, their energies agreed within 0.13 meV per atom in nine of ten, but about one magnetic run in fifty ended in another state."}, "notes": ["A learned potential took the relaxation's first steps, and DFT finished it. No distortion of lower symmetry was looked for, except any that an order of spins or orbitals brings, so the crystal may be unstable against one.", "The hull is built from a list of measured and predicted phases of these elements, in the same method. Most of those were relaxed by a learned potential and then loosely by DFT, which in a few left the potential's cell as it was.", "In our tests the cohesive energies of 22 transition metals missed by 0.4 eV per atom on average, and a compound carries its elements' errors in proportion.", "The states at the Fermi level are averaged over about 0.1 eV.", "A label such as N1 counts that element's sites, in the structure's order.", "r²SCAN can give a metal moments that are too large, or that the real one lacks, and can choose the wrong order.", "r²SCAN puts the magnetic metals Cr, Fe and Co too low in energy beside many of their compounds, so this crystal's energy above the hull may be too high."], "values": {"formation_energy_eV_per_atom": 0.203, "energy_above_hull_meV_per_atom": 208, "cohesive_energy_eV_per_atom": 4.54, "band_gap_eV": 0.0, "states_at_fermi_level_per_eV_per_atom": 0.9, "unenhanced_sommerfeld_coefficient_mJ_per_K2_per_mol_of_atoms": 2.13, "density_g_per_cm3": 8.08, "volume_Å3_per_atom": 9.04, "magnetic_order": "antiferromagnetic", "kind_of_order_is_decided_in_this_method": true, "net_moment_μB_per_formula_unit": 0.0, "dimensions_of_bonding": 3, "is_polar": false, "nearest_neighbours_Å": {"Co–N": 1.88}, "neighbours": {"Co": "3 N (1 at 1.88 and 2 at 1.91 Å) and 12 Co at 2.63 to 2.71 Å", "N1": "6 Co at 1.88 Å [NCo₆ octahedron]", "N2": "6 Co at 1.91 Å [NCo₆ octahedron]"}, "lowest_mixture_of_other_formulas": [{"formula": "Co", "share_of_atoms": 0.667}, {"formula": "N2", "space_group": "Pa-3", "share_of_atoms": 0.333, "formation_energy_eV_per_atom": -0.016, "structure_is_from": "the Materials Project"}], "energy_above_that_mixture_meV_per_atom": 208}, "measured": ["Measured on Co2N (Pnnm): density 7.66 g/cm³ (X-ray density).", "Measured on Co2N (Pnnm): volume 9.52 Å³/atom (diffraction)."], "structure": {"cell": {"a": 4.651, "c": 4.342}, "sites": [["Co", "6k", 0.3332, 0, 0.2448], ["N", "1a", 0, 0, 0], ["N", "2d", "1/3", "2/3", 0.5]], "relaxed_in": "r²SCAN", "before_relaxation": {"source": "a calculated one from the Open Quantum Materials Database", "space_group": "P-31m", "cell": {"a": 4.677, "c": 4.281}, "sites": [["Co", "6k", 0.3353, 0, 0.2491], ["N", "1a", 0, 0, 0], ["N", "2d", "1/3", "2/3", 0.5]]}}, "notes_on_the_results": {"notes": ["Through its 3 N, Co shares an edge with 1 Co, and corners with 13 Co (Co–N–Co 89 to 180°).", "The formation energy is relative to ferromagnetic fcc Co (lower in r²SCAN than its usual form) and N₂ molecules.", "Another structure of this formula, a measured one (COD 1528414) in space group Pnnm, lies 11 meV per atom below the crystal. That structure has a formation energy of 0.192 eV per atom and 9.2 Å³ per atom, and is listed with 6 atoms in its primitive cell. On its own mesh of k-points, that structure's gap is zero in r²SCAN (a full calculation may find another magnetic order, and a gap that differs by about 1 eV)."]}, "run_times": {"relaxation_and_ground_state": ["The learned potential PET-OMat, first guess at the structure, which DFT may not use (9 atoms): 15 s on 4 vCPUs (AMD EPYC).", "r²SCAN single point, 11 runs (9 atoms): from 9 s (768 k-points, light settings) to 26 s (648 k-points, spin-polarised, light settings) on 4 vCPUs (AMD EPYC), summing to 3.4 min.", "r²SCAN single point, 25 runs (spin-polarised): from 8 s (18 atoms, 320 k-points, light settings) to 41 s (9 atoms, 768 k-points, light settings) on 16 vCPUs (AMD EPYC), summing to 7.7 min.", "r²SCAN relaxation, 8 runs (spin-polarised): from 15 s (9 atoms, 576 k-points, 8 steps) to 53 s (18 atoms, 320 k-points, 23 steps) on 16 vCPUs (AMD EPYC), summing to 3.8 min.", "r²SCAN single point with band energies (18 atoms, 600 k-points, bands at 168 k-points, spin-polarised): 25 s on 16 vCPUs (AMD EPYC).", "Together these used 3.4 vCPU-hours."]}}